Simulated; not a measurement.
{"formula": "LiBH4", "space_group": "Pnma", "property": "relaxed structure and ground state", "method": {"name": "r²SCAN+D4", "program": "dft", "in_general": "The crystal is relaxed with density functional theory in a plane-wave PAW code, using r²SCAN+D4, with spin. That is r²SCAN, a meta-GGA functional, with the D4 correction for dispersion forces. DFT starts from a learned potential's guess (PET-MAD or PET-OMat) where that lies near the starting structure, and from the starting structure too where the guess goes far. A few collinear magnetic orders are tried wherever a moment survives, and the relaxation keeps the starting symmetry unless such an order lowers it. All this is at 0 K, for perfectly ordered crystals, without zero-point energy, spin–orbit coupling or a Hubbard U. D4 adds an attraction between pairs of atoms, whose strength goes by their elements, their numbers of neighbours and their estimated charges, and a term for triples. For many elements the pairs' strength can change abruptly with the number of neighbours, which put steps of up to 40 meV per atom in the energies of their measured crystals as we scaled the cells. Such steps turned up with Be, Na, Mg, K, Ca, Cr, Mn, Fe, Co, Ni, Rb, Sr, Tc, Ru, Pd, In, Sn, Cs, Ba, Eu, Re, Os, Tl and Pb, though seldom with some of them. Smaller ones, of up to about 7 meV per atom, also turned up with some of the other elements, most often Mo and W."}, "structure": {"cell": {"a": 7.046, "b": 4.347, "c": 6.555}, "sites": [["Li", "4c", 0.1576, 0.25, 0.1132], ["B", "4c", 0.3055, 0.25, 0.4291], ["H", "4c", 0.4008, 0.25, 0.2732], ["H", "4c", 0.4081, 0.25, 0.5785], ["H", "8d", 0.2029, 0.025, 0.4278]], "relaxed_in": "r²SCAN+D4", "starting_structure": "a calculated one from the Materials Project", "before_relaxation": {"space_group": "Pnma", "cell": {"a": 6.951, "b": 4.338, "c": 6.62}, "sites": [["Li", "4c", 0.1598, 0.25, 0.1091], ["B", "4c", 0.3035, 0.25, 0.4283], ["H", "4c", 0.3998, 0.25, 0.2741], ["H", "4c", 0.4082, 0.25, 0.5756], ["H", "8d", 0.199, 0.0253, 0.4274]]}}, "values": {"volume_Å3_per_atom": 8.36, "density_g_per_cm3": 0.72, "formation_energy_eV_per_atom": -0.379, "band_gap_eV": 7.56, "least_direct_gap_eV": 7.58, "magnetic_order": "none"}, "notes_on_the_results": {"notes": ["Relaxed LiBH₄: space group Pnma, 24 atoms in the primitive cell, 8.36 Å³ per atom, 0.72 g/cm³", "Neighbours: Li has 9 H at 1.96 to 2.30 Å. B has 4 H at 1.22 Å. H1 has 1 B at 1.22 Å and 2 Li at 1.96 and 2.01 Å. H2 has 1 B at 1.22 Å and 3 Li (1 at 2.16 and 2 at 2.23 Å). H3 has 1 B at 1.22 Å and 2 Li at 1.97 and 2.30 Å. The shortest Li–B distance is 2.32 Å and Li–Li 3.44 Å.", "Formation energy: −0.379 eV per atom, from bcc Li (space group Im-3m), α-rhombohedral B (space group R-3m) and H₂ molecules.", "Magnetism: no moments survive from a start with parallel spins.", "Band gap (r²SCAN+D4): 7.56 eV, indirect, from Γ to a point near k = (0, 0, 0.17). At their nearest, the two edges' k-points lie 0.16 Å⁻¹ apart. The least direct gap is 7.58 eV, at a point near k = (0, 0, 0.08). Here k is in the reciprocal axes of the conventional cell."]}, "run_times": {"this_calculation": ["r²SCAN+D4 single point, 2 runs (24 atoms): 7 s (180 k-points) and 8 s (48 k-points, spin-polarised) on 4 vCPUs (AMD EPYC).", "r²SCAN+D4 relaxation (24 atoms, 48 k-points, 8 steps): 5 s on 16 vCPUs (AMD EPYC).", "r²SCAN+D4 single point with band energies (24 atoms, 48 k-points, bands at 78 k-points): 18 s on 16 vCPUs (Intel Xeon).", "r²SCAN+D4 single point with band energies, 2 runs (24 atoms, 48 k-points): 5 s (bands at 19 k-points) and 5 s (bands at 16 k-points) on 4 vCPUs (AMD EPYC).", "Together these used 7.8 vCPU-minutes."]}}